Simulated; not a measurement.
{"formula": "BiCu2O2(PO4)", "space_group": "Pnma", "property": "lattice thermal conductivity", "of": {"temperature_K": 300}, "method": {"name": "the phonons' Boltzmann equation with three-phonon, four-phonon and isotope scattering but none by spins, and wave-like tunnelling between branches, on forces from r²SCAN", "program": "The DFT code, phono3py 4.13 and FourPhonon 1.3, with our own scripts for the force constants", "known_error": "In our test of r²SCAN near 300 K on 44 crystals that are bonded in three dimensions, it lay typically 13% above single crystals' measured values and 50% above polycrystals', and one in ten was off by a factor of 2. None of those was a metal or a magnet, or held hydrogen."}, "notes": ["The conductivity is a mean over directions, for the perfect lattice as it is at 0 K, whether or not that survives to this temperature.", "The force constants were fitted to the forces in 18 randomly displaced supercells, with Born charges found by perturbation theory with PBEsol+U, on the crystal as relaxed in that, with a U of 7 eV on Cu.", "The strongest bonds set the cubic forces' share, which says little of a loosely held atom.", "The carriers' medians are weighted by the heat that each mode carries, and that of the free path needn't be the product of the other two. These medians follow whichever modes still carry the heat, so more scattering can raise them.", "Branches are counted from the lowest at each wavevector.", "The phonons' mesh has 105 wavevectors, and a listed mode's share of the heat is that of all its equivalent wavevectors together. The modes nearest Γ also stand for the longer waves that the mesh misses, so their shares, and those of the lowest frequencies, depend on the mesh. The four-phonon rates are sampled at random, so the lifetime and share of a mode that is scattered mostly that way can be far off.", "Tunnelling between branches is in the conductivity, and is left out of the shares of the heat and of the medians.", "An element's sites are numbered in the order in which the structure lists them.", "The heat capacity and the diffusivity too are the vibrations' alone.", "Wavevectors q are in the reciprocal axes of the conventional cell.", "The vibrations are calculated without spin–orbit coupling, which can shift them with such heavy atoms.", "The remaining notes are on the crystal's structure and ground state.", "r²SCAN binds monovalent Cu in oxides too weakly against divalent Cu and the metal, by about 0.1 eV for each Cu atom in our test against measurement. So it makes Cu₂O unstable against CuO and Cu, though the real one is stable.", "r²SCAN can choose the wrong magnetic order, or give one to a crystal that really has none."], "caution": "Some of these results are doubtful; see the notes after them.", "values": {"conductivity_W_per_m_K": 2.7, "conductivity_by_axis_W_per_m_K": null, "isotopically_pure_conductivity_W_per_m_K": 2.7, "conductivity_in_100_nm_grains_W_per_m_K": 2.2, "frequency_below_which_heat_is_carried_in_100_nm_grains_cm-1": {"50%": 81, "90%": 349}, "percent_of_heat_by_the_lowest_three_branches_in_100_nm_grains": 31, "lattice_thermal_diffusivity_mm2_per_s": 1.1, "isochoric_heat_capacity_MJ_per_m3_K": 2.55, "heat_carriers": {"median_free_path_nm": 11, "median_speed_km_per_s": 2.2, "median_lifetime_ps": 6.6, "percent_of_heat_capacity_that_carries_half_the_heat": 1.3}, "frequency_below_which_heat_is_carried_cm-1": {"50%": 55, "90%": 248}, "percent_of_heat_by_frequency_cm-1": {"0 to 50": 46, "50 to 100": 23, "100 to 150": 11, "150 to 200": 7, "200 to 250": 3, "250 to 300": 1, "300 to 350": 1, "350 to 400": 1, "400 to 450": 2, "450 to 500": 1, "over 500": 4}, "percent_of_heat_by_branch": {"1": 13, "2": 21, "3": 4, "4": 13, "5": 6, "6": 2, "7 to 120": 42}, "modes_that_carry_the_most_heat": [{"branch": 4, "at": "q = (0, 0, 1/5)", "equivalent_wavevectors": 2, "frequency_cm-1": 42, "speed_km_per_s": 4.3, "lifetime_ps": 22, "percent_of_heat": 4.8}, {"branch": 2, "at": "q = (1/3, 0, 1/5)", "equivalent_wavevectors": 4, "frequency_cm-1": 32, "speed_km_per_s": 2.4, "lifetime_ps": 32, "percent_of_heat": 4.1}, {"branch": 2, "at": "q = (0, 1/7, 0)", "equivalent_wavevectors": 2, "frequency_cm-1": 25, "speed_km_per_s": 2.6, "lifetime_ps": 36, "percent_of_heat": 3.4}, {"branch": 2, "at": "q = (0, 0, 1/5)", "equivalent_wavevectors": 2, "frequency_cm-1": 22, "speed_km_per_s": 2.5, "lifetime_ps": 42, "percent_of_heat": 3.1}, {"branch": 4, "at": "q = (1/3, 0, 0)", "equivalent_wavevectors": 2, "frequency_cm-1": 42, "speed_km_per_s": 4.0, "lifetime_ps": 13, "percent_of_heat": 3.0}, {"branch": 2, "at": "q = (1/3, 0, 0)", "equivalent_wavevectors": 2, "frequency_cm-1": 24, "speed_km_per_s": 2.4, "lifetime_ps": 29, "percent_of_heat": 2.5}, {"branch": 1, "at": "q = (1/3, 1/7, 1/5)", "equivalent_wavevectors": 8, "frequency_cm-1": 37, "speed_km_per_s": 2.0, "lifetime_ps": 15, "percent_of_heat": 2.5}, {"branch": 2, "at": "q = (1/3, 1/7, 0)", "equivalent_wavevectors": 4, "frequency_cm-1": 37, "speed_km_per_s": 2.3, "lifetime_ps": 18, "percent_of_heat": 2.4}], "heat_capacity_weighted_anharmonic_linewidth_percent_of_frequency": 2.2, "cubic_forces_at_classical_thermal_displacements_percent_of_harmonic": 15, "four_phonon_percent_of_heat_carrying_phonons_scattering": 15, "tunnelling_percent_of_conductivity": 15}, "structure": {"cell": {"a": 11.847, "b": 5.154, "c": 7.824}, "sites": [["Bi", "4c", 0.11, 0.25, 0.0255], ["Cu", "4c", 0.4131, 0.25, 0.1846], ["Cu", "4c", 0.4319, 0.25, 0.8186], ["P", "4c", 0.1976, 0.25, 0.4609], ["O", "4c", 0.2322, 0.25, 0.2724], ["O", "4c", 0.3007, 0.25, 0.5759], ["O", "8d", 0.0055, 0.5039, 0.8226], ["O", "8d", 0.1242, 0.0022, 0.4932]], "relaxed_in": "r²SCAN", "starting_structure": "a measured one from the Crystallography Open Database"}, "ground_state": {"method": "r²SCAN", "program": "dft", "energy_above_hull_meV_per_atom": 30, "magnetic_order": "antiferromagnetic"}, "notes_on_the_results": {"notes": ["The values by direction aren't settled, since the mesh of phonons is too coarse for them.", "The forces are those of the antiferromagnetic state that was calculated, at 0 K. Its spins then have less symmetry than the crystal, so the fit averages the force constants over their domains, and misses the harmonic forces by 0.3%. Heat that the spins carry is left out, and so is their scattering of phonons. That scattering would lower the lattice's part, above all where the spins are disordered. In our test at 300 K, MnF₂, MnO and MnTe, and NiO and Fe₂O₃ with a U, came out at 0.7 to 1.4 times their measured conductivities, but Cr₂O₃ at 3.4 times.", "The conductivity would be 17% higher without four-phonon scattering, and unchanged in the relaxation-time approximation.", "Our own correction for the longest sound waves, which phono3py's mesh samples poorly, gives 14% of the conductivity.", "The grains' walls are taken to scatter every phonon. The conductivity in grains includes 0.41 W/(m K) of tunnelling, which was calculated again with the walls' scattering added to the modes' widths.", "Tunnelling isn't calculated again for the mean values without four-phonon scattering and with one isotope of each element, but is held at 0.41 W/(m K).", "By the fitted force constants, the lowest optical mode at Γ is 36 cm⁻¹, moving the atoms mostly along b, with 78% of its kinetic energy on Bi and 13% on Cu; and the lowest mode of the waves that double the cell, at q = (1/2, 0, 0), is 25 cm⁻¹, moving the atoms mostly along b, with 61% of its kinetic energy on Bi, 21% on Cu (11% on Cu2) and 15% on O. Under 40 cm⁻¹ the fit can be off by tens of cm⁻¹, and can hide a weak instability. A mode can be low because its atoms are heavy, so these shares needn't show which atom is held most loosely.", "A separate calculation of its harmonic spectrum, by frozen waves, found no imaginary mode at its own wavevectors.", "The remaining notes are on the crystal's structure and ground state.", "In its magnetic order, a distortion shifts atoms by up to 0.02 Å, which is averaged out in the structure that is given.", "Without a U, the gap in r²SCAN of a compound with moments on an open d shell can be several times too narrow."]}, "run_times": {"this_property": ["Drawing of randomly displaced supercells: 6 s on 4 vCPUs (Intel Xeon).", "r²SCAN single point, 20 runs (spin-polarised): from 1.7 min (320 atoms, 1 k-point) to 6.6 min (320 atoms, 4 k-points) on 16 vCPUs (AMD EPYC), summing to 75 min.", "r²SCAN single point, 2 runs (400 atoms, 2×2×2 k-mesh, spin-polarised): 9.7 to 16 min each on 32 vCPUs (Intel Xeon).", "PBEsol+U single point, 3 runs (80 atoms, spin-polarised): from 25 s (12 k-points) to 79 s (48 k-points) on 16 vCPUs (AMD EPYC), summing to 2.2 min.", "PBEsol+U search for the lowest filling of the orbitals (80 atoms, 4 k-points, spin-polarised, light settings): 1.7 min on 4 vCPUs (AMD EPYC).", "PBEsol+U relaxation (80 atoms, 12 k-points, spin-polarised, 7 steps): 50 s on 16 vCPUs (AMD EPYC).", "PBEsol+U single point with band energies, 2 runs (80 atoms, 48 k-points, spin-polarised): 2.1 min (bands at 20 k-points) and 2.6 min (bands at 51 k-points) on 16 vCPUs (AMD EPYC).", "PBEsol+U DFPT permittivity and Born charges with their ground state (80 atoms, 24 k-points, 96-point k-mesh for the field's response in a reduced basis, spin-polarised): 52 min on 32 vCPUs (Intel Xeon).", "phono3py and FourPhonon, phonon Boltzmann transport with three-phonon scattering and randomly sampled four-phonon processes, after a fit of force constants to given forces (40 atoms, 105 three-phonon q-points): 7.4 min on 16 vCPUs (Intel Xeon).", "Together these used 66 vCPU-hours."]}}